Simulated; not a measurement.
{"formula": "MgAg2Ga2", "space_group": "I4/mmm", "property": "Bader charges", "method": {"name": "r²SCAN, with Bader's analysis of the density", "program": "our DFT code", "known_error": "In our tests on over 100 crystals, our DFT code's and VASP's mean charges of an element differed by 0.01 e in the median, and by about 0.3 e at most, in perchlorates, where our DFT code's match a calculation with all the electrons."}, "notes": ["A Bader charge is not an oxidation state: in a salt it's usually smaller, and in an alloy it also counts how the atoms share the space.", "Our own script averages the atoms' charges, and gives any maximum of the density on a bond between two like atoms of a non-metal or metalloid to those atoms.", "Electrons between the atoms, as in an electride, count as an atom's unless the density has a maximum there."], "structure": {"cell": {"a": 3.727, "c": 13.438}, "sites": [["Mg", "2a", 0, 0, 0], ["Ag", "4e", 0, 0, 0.3986], ["Ga", "4d", 0, 0.5, 0.25]], "relaxed_in": "r²SCAN", "starting_structure": "a calculated one from the Alexandria database"}, "values": {"mean_charges_e": {"Mg": 1.54, "Ag": -0.86, "Ga": 0.09}, "mean_basin_volumes_Å3": {"Mg": 7.6, "Ag": 25.9, "Ga": 16.9}}, "ground_state": {"method": "r²SCAN", "program": "our DFT code", "energy_above_hull_meV_per_atom": 105, "magnetic_order": "none"}, "run_times": {"this_property": ["Our DFT code, r²SCAN single point with Bader charges (5 atoms, 1,125 k-points): 17 s on 4 vCPUs (Intel Xeon)."]}}